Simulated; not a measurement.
{"formula": "Sc2VO5", "space_group": "Pna2_1", "property": "electric field gradients and quadrupole couplings", "method": {"name": "r²SCAN+U (U = 1 eV on V)", "program": "dft", "known_error": "In our tests on 74 crystals, none a known magnet or with a U, 83 quadrupole couplings lay typically 10% from the measured ones, but small ones can be far off, and in four salts with nearly degenerate d orbitals Fe's Mössbauer splittings were mostly 1.6 to 3 times too large."}, "notes": ["The gradients are for atoms at rest. Vzz is the tensor's principal value of largest size. A coupling is the size of eQVzz/h, for the isotope's tabulated quadrupole moment Q (Stone, IAEA, INDC(NDS)-0833, 2021). A site's number counts its element's sites in the structure's order.", "The gradients are those of the magnetic state, whose order, uneven filling of the orbitals or slight distortion can give a site a gradient or an asymmetry that the structure's symmetry forbids. Where it makes a site's atoms differ, the largest is given. An NQR line leaves out the hyperfine field of that order, which would split it.", "The remaining notes are on the crystal's structure and ground state.", "r²SCAN+U can choose the wrong magnetic order, or give one to a crystal that really has none.", "A U can give moments to a compound with one d electron that really has none, as it does the metal SrVO₃, and VO₂, whose ions really pair.", "With a U, an order of the d orbitals can distort a crystal far more than it really does."], "caution": "Some of these results are doubtful; see the notes after them.", "values": {"sites": {"Sc1": {"Vzz_1e21_V_per_m2": 3.43, "asymmetry": 0.15, "isotope": "45Sc", "quadrupole_coupling_size_MHz": 18.2, "highest_NQR_line_MHz": 3.9}, "Sc2": {"Vzz_1e21_V_per_m2": 6.82, "asymmetry": 0.85, "isotope": "45Sc", "quadrupole_coupling_size_MHz": 36.3, "highest_NQR_line_MHz": 7.17}, "V": {"Vzz_1e21_V_per_m2": 5.44, "asymmetry": 0.18, "Vzz_axis": "at 38° to its shortest bond (to O)", "isotope": "51V", "quadrupole_coupling_size_MHz": 6.84, "highest_NQR_line_MHz": 1.46}, "O1": {"Vzz_1e21_V_per_m2": 2.73, "asymmetry": 0.45, "isotope": "17O", "quadrupole_coupling_size_MHz": 1.69, "highest_NQR_line_MHz": 0.489}, "O2": {"Vzz_1e21_V_per_m2": -2.0, "asymmetry": 0.1, "isotope": "17O", "quadrupole_coupling_size_MHz": 1.24, "highest_NQR_line_MHz": 0.37}, "O3": {"Vzz_1e21_V_per_m2": 2.96, "asymmetry": 0.29, "isotope": "17O", "quadrupole_coupling_size_MHz": 1.83, "highest_NQR_line_MHz": 0.541}, "O4": {"Vzz_1e21_V_per_m2": 2.44, "asymmetry": 0.74, "isotope": "17O", "quadrupole_coupling_size_MHz": 1.51, "highest_NQR_line_MHz": 0.417}, "O5": {"Vzz_1e21_V_per_m2": -3.37, "asymmetry": 0.11, "isotope": "17O", "quadrupole_coupling_size_MHz": 2.09, "highest_NQR_line_MHz": 0.625}}}, "structure": {"cell": {"a": 7.054, "b": 14.578, "c": 3.425}, "sites": [["Sc", "4a", 0.0763, 0.0923, 0], ["Sc", "4a", 0.1493, 0.7333, 0.002], ["V", "4a", 0.1242, 0.4265, 0.0249], ["O", "4a", 0.0767, 0.4545, 0.5065], ["O", "4a", 0.0828, 0.1839, 0.4992], ["O", "4a", 0.1115, 0.6523, 0.5008], ["O", "4a", 0.1462, 0.0051, 0.5019], ["O", "4a", 0.2116, 0.8309, 0.4975]], "relaxed_in": "r²SCAN+U (U = 1 eV on V)", "starting_structure": "a calculated one from the Alexandria database"}, "ground_state": {"method": "r²SCAN+U", "program": "dft", "energy_above_hull_meV_per_atom": 32, "magnetic_order": "ferromagnetic", "kind_of_order_is_decided_in_this_method": false}, "notes_on_the_results": {"notes": ["By Löwdin's projections, V's d orbitals hold 3.18 electrons, and dxy + dx²−y² − (dxz + dyz)/2 − dz² is +0.37, with z along the axis of Vzz. These counts move charge from anions to cations, so they compare only between sites with like neighbours, and to about 0.03 electron. A positive imbalance makes Vzz more positive, but uneven p orbitals, which aren't counted, often outweigh it.", "Where the asymmetry is near 1, Vzz's sign and axis say little.", "The remaining notes are on the crystal's structure and ground state.", "The crystal's relaxation began in space group Pnma with 32 atoms in the primitive cell, and didn't keep that symmetry.", "Another structure of this formula, one from the Materials Project in space group C2, lies 29 meV per atom below the crystal.", "The magnetic order is undecided, since the lowest states are too close to rank with confidence.", "The electrons with a U may settle in several states, and this is the lowest that a search found in this cell."]}, "run_times": {"this_property": ["r²SCAN+U single point with electric field gradients (32 atoms, 108 k-points, spin-polarised): 73 s on 16 vCPUs (AMD EPYC).", "r²SCAN+U single point (32 atoms, 108 k-points, spin-polarised): 77 s on 16 vCPUs (AMD EPYC).", "Together these used 40 vCPU-minutes."]}}